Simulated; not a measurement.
{"formula": "Sc6PdGa3", "space_group": "P2_1/m", "property": "electric field gradients and quadrupole couplings", "method": {"name": "r²SCAN", "program": "our DFT code", "known_error": "In our tests on 74 crystals, none a known magnet or with a U, 83 quadrupole couplings lay typically 10% from the measured ones, but small ones can be far off, and in four salts with nearly degenerate d orbitals Fe's Mössbauer splittings were mostly 1.6 to 3 times too large."}, "notes": ["The gradients are for atoms at rest. Vzz is the tensor's principal value of largest size. A coupling is the size of eQVzz/h, for the isotope's tabulated quadrupole moment Q (Stone, IAEA, INDC(NDS)-0833, 2021). A site's number counts its element's sites in the structure's order.", "The gradient at Pd is what is left of large parts that cancel. In our repeats of gradients over 0.3 × 10²¹ V/m² that passed our other checks, our DFT code's and VASP's sizes differed by over a quarter at 3 of 36 sites of Pd and 12 of 55 of Pt.", "The gradients are those of the magnetic state, whose order, uneven filling of the orbitals or slight distortion can give a site a gradient or an asymmetry that the structure's symmetry forbids. Where it makes a site's atoms differ, the largest is given. An NQR line leaves out the hyperfine field of that order, which would split it.", "The remaining notes are on the crystal's structure and ground state.", "r²SCAN can give a metal moments that are too large, or that the real one lacks, and can choose the wrong order."], "caution": "Some of these results are doubtful; see the notes after them.", "values": {"sites": {"Sc1": {"Vzz_1e21_V_per_m2": 0.67, "asymmetry": 0.8, "isotope": "45Sc", "quadrupole_coupling_size_MHz": 3.54, "highest_NQR_line_MHz": 0.707}, "Sc2": {"Vzz_1e21_V_per_m2": 0.76, "asymmetry": 0.91, "isotope": "45Sc", "quadrupole_coupling_size_MHz": 4.06, "highest_NQR_line_MHz": 0.794}, "Sc3": {"Vzz_1e21_V_per_m2": -1.89, "asymmetry": 0.4, "isotope": "45Sc", "quadrupole_coupling_size_MHz": 10.1, "highest_NQR_line_MHz": 2.12}, "Sc4": {"Vzz_1e21_V_per_m2": -2.12, "asymmetry": 0.06, "isotope": "45Sc", "quadrupole_coupling_size_MHz": 11.3, "highest_NQR_line_MHz": 2.42}, "Sc5": {"Vzz_1e21_V_per_m2": 0.78, "asymmetry": 0.2, "isotope": "45Sc", "quadrupole_coupling_size_MHz": 4.13, "highest_NQR_line_MHz": 0.882}, "Sc6": {"Vzz_1e21_V_per_m2": -1.9, "asymmetry": 0.95, "isotope": "45Sc", "quadrupole_coupling_size_MHz": 10.1, "highest_NQR_line_MHz": 1.96}, "Pd": {"Vzz_1e21_V_per_m2": 2.16, "asymmetry": 0.87, "isotope": "105Pd", "quadrupole_coupling_size_MHz": 34.5, "highest_NQR_line_MHz": 9.31}, "Ga1": {"Vzz_1e21_V_per_m2": -2.3, "asymmetry": 0.37, "Vzz_axis": "towards a neighbouring Sc", "isotope": "69Ga", "quadrupole_coupling_size_MHz": 9.52, "highest_NQR_line_MHz": 4.87}, "Ga2": {"Vzz_1e21_V_per_m2": -5.51, "asymmetry": 0.89, "Vzz_axis": "along b", "isotope": "69Ga", "quadrupole_coupling_size_MHz": 22.8, "highest_NQR_line_MHz": 12.8}, "Ga3": {"Vzz_1e21_V_per_m2": -4.23, "asymmetry": 0.09, "Vzz_axis": "at 59° to its shortest bond (to Sc)", "isotope": "69Ga", "quadrupole_coupling_size_MHz": 17.5, "highest_NQR_line_MHz": 8.75}}}, "structure": {"cell": {"a": 8.423, "b": 4.741, "c": 10.332, "beta": 107.91}, "sites": [["Sc", "2e", 0.041, 0.25, 0.4115], ["Sc", "2e", 0.2568, 0.25, 0.9979], ["Sc", "2e", 0.3662, 0.25, 0.3323], ["Sc", "2e", 0.3992, 0.25, 0.6276], ["Sc", "2e", 0.6595, 0.25, 0.1894], ["Sc", "2e", 0.844, 0.25, 0.8263], ["Pd", "2e", 0.5537, 0.25, 0.9005], ["Ga", "2e", 0.1195, 0.25, 0.7117], ["Ga", "2e", 0.7184, 0.25, 0.5268], ["Ga", "2e", 0.9729, 0.25, 0.1175]], "relaxed_in": "r²SCAN", "starting_structure": "a calculated one from the Alexandria database"}, "ground_state": {"method": "r²SCAN", "program": "our DFT code", "energy_above_hull_meV_per_atom": 101, "magnetic_order": "ferromagnetic", "kind_of_order_is_decided_in_this_method": false}, "notes_on_the_results": {"notes": ["By Löwdin's projections, Ga1's p orbital along the axis of Vzz holds 0.93 electrons, and the two across it 0.88 each on average; Ga2's p orbital along the axis of Vzz holds 1.02 electrons, and the two across it 0.91 each on average; Ga3's p orbital along the axis of Vzz holds 1.03 electrons, and the two across it 0.83 each on average. These counts move charge from anions to cations, so they compare only between sites with like neighbours, and to about 0.03 electron. In our tests such counts followed large changes of a gradient, but not always those of about 10%.", "At Sc1, Sc2, Sc3, Sc4, Sc5, Sc6 and Pd, a coarser mesh of k-points may change the gradient by up to a quarter, or by 0.04 × 10²¹ V/m² where it is small.", "Where the asymmetry is near 1, Vzz's sign and axis say little.", "The remaining notes are on the crystal's structure and ground state.", "The magnetic order is undecided, since the lowest states are too close to rank with confidence."]}, "run_times": {"this_property": ["Our DFT code, r²SCAN single point with electric field gradients, 2 runs (20 atoms, spin-polarised): 2.3 min (240 k-points) and 5.3 min (480 k-points) on 16 vCPUs (Intel Xeon).", "Our DFT code, r²SCAN single point (20 atoms, 240 k-points, spin-polarised): 2.9 min on 16 vCPUs (Intel Xeon).", "Together these used 2.8 vCPU-hours."]}}